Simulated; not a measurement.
{"formula": "Y2Zr2O7", "space_group": "Fd-3m", "property": "shifts of the vibrations at Γ with pressure", "method": {"name": "harmonic modes at Γ, from force constants by perturbation theory in r²SCAN, in cells with 2% less and more volume, with the shape and atoms relaxed", "program": "The DFT code, with our own scripts for the modes and their slopes", "known_error": "In our tests on 14 insulators without moments, half of 62 measured slopes, all under 10 cm⁻¹ per GPa, were met within 0.4, and nine in ten within 1.1."}, "notes": ["A Grüneisen parameter is −d ln ν/d ln V, and a slope is that times the frequency over the bulk modulus, both at zero pressure and 0 K.", "In our tests, two codes' Grüneisen parameters differed by up to 0.15 for lines above 170 cm⁻¹, and mostly by up to 0.4 for those from 90 to 150, and none under 90 was compared. For a line near 90 cm⁻¹ that pressure softens fast, they were −5.9 and −4.4.", "Polar modes are taken at their transverse frequencies.", "The remaining notes are on the crystal's structure and ground state.", "The gap in r²SCAN is typically 20 to 30% too narrow, by our tests."], "caution": "The crystal's structure or ground state is in some doubt; see the notes after the results.", "values": {"highest_mode_slope_cm-1_per_GPa": 4.4, "highest_mode_gruneisen_parameter": 1.0, "least_gruneisen_parameter_of_modes_from_50_cm-1": -0.8, "modes": [{"frequency_cm-1": 53, "symmetry": "T2u", "allowed_in": "neither Raman nor infrared", "gruneisen_parameter": 21.8, "slope_cm-1_per_GPa": 6.5, "kinetic_energy_and_motion": "Y 98%"}, {"frequency_cm-1": 90, "symmetry": "T1u", "allowed_in": "infrared", "gruneisen_parameter": 5.2, "slope_cm-1_per_GPa": 2.7, "kinetic_energy_and_motion": "Y 45%, Zr 35%, O 19%"}, {"frequency_cm-1": 92, "symmetry": "Eu", "allowed_in": "neither Raman nor infrared", "gruneisen_parameter": 14.5, "slope_cm-1_per_GPa": 7.5, "kinetic_energy_and_motion": "Y 78%, O 22%"}, {"frequency_cm-1": 116, "symmetry": "Eu", "allowed_in": "neither Raman nor infrared", "gruneisen_parameter": -0.8, "slope_cm-1_per_GPa": -0.5, "kinetic_energy_and_motion": "Zr 45%, O 44%"}, {"frequency_cm-1": 132, "symmetry": "T2u", "allowed_in": "neither Raman nor infrared", "gruneisen_parameter": 1.6, "slope_cm-1_per_GPa": 1.2, "kinetic_energy_and_motion": "Zr 94%"}, {"frequency_cm-1": 132, "symmetry": "T1u", "allowed_in": "infrared", "gruneisen_parameter": 3.8, "slope_cm-1_per_GPa": 2.8, "kinetic_energy_and_motion": "Y 60%, O 29%"}, {"frequency_cm-1": 189, "symmetry": "T1u", "allowed_in": "infrared", "gruneisen_parameter": 2.55, "slope_cm-1_per_GPa": 2.7, "kinetic_energy_and_motion": "O 70%, Zr 27%"}, {"frequency_cm-1": 198, "symmetry": "T1u", "allowed_in": "infrared", "gruneisen_parameter": 0.89, "slope_cm-1_per_GPa": 1.0, "kinetic_energy_and_motion": "O 38%, Y 38%, Zr 25%"}, {"frequency_cm-1": 234, "symmetry": "T1g", "allowed_in": "neither Raman nor infrared", "gruneisen_parameter": 2.06, "slope_cm-1_per_GPa": 2.7, "kinetic_energy_and_motion": "O 100%"}, {"frequency_cm-1": 257, "symmetry": "A2u", "allowed_in": "neither Raman nor infrared", "gruneisen_parameter": 2.5, "slope_cm-1_per_GPa": 3.6, "kinetic_energy_and_motion": "Y 58%, O 30%"}, {"frequency_cm-1": 302, "symmetry": "T2g", "allowed_in": "Raman", "gruneisen_parameter": 2.07, "slope_cm-1_per_GPa": 3.5, "kinetic_energy_and_motion": "O 100%"}, {"frequency_cm-1": 304, "symmetry": "A2u", "allowed_in": "neither Raman nor infrared", "gruneisen_parameter": 0.31, "slope_cm-1_per_GPa": 0.5, "kinetic_energy_and_motion": "Zr 88%"}, {"frequency_cm-1": 308, "symmetry": "T2u", "allowed_in": "neither Raman nor infrared", "gruneisen_parameter": 1.67, "slope_cm-1_per_GPa": 2.9, "kinetic_energy_and_motion": "O 96%"}, {"frequency_cm-1": 330, "symmetry": "Eg", "allowed_in": "Raman", "gruneisen_parameter": 2.01, "slope_cm-1_per_GPa": 3.8, "kinetic_energy_and_motion": "O 100%"}, {"frequency_cm-1": 331, "symmetry": "T1u", "allowed_in": "infrared", "gruneisen_parameter": 2.06, "slope_cm-1_per_GPa": 3.8, "kinetic_energy_and_motion": "O 50%, Zr 39%"}, {"frequency_cm-1": 391, "symmetry": "A2u", "allowed_in": "neither Raman nor infrared", "gruneisen_parameter": 1.0, "slope_cm-1_per_GPa": 2.2, "kinetic_energy_and_motion": "O 65%, Y 35%"}, {"frequency_cm-1": 400, "symmetry": "T2g", "allowed_in": "Raman", "gruneisen_parameter": 1.5, "slope_cm-1_per_GPa": 3.4, "kinetic_energy_and_motion": "O 100%"}, {"frequency_cm-1": 402, "symmetry": "T1u", "allowed_in": "infrared", "gruneisen_parameter": 1.81, "slope_cm-1_per_GPa": 4.1, "kinetic_energy_and_motion": "O 81%, Zr 16%; stretches Zr–O"}, {"frequency_cm-1": 418, "symmetry": "Eu", "allowed_in": "neither Raman nor infrared", "gruneisen_parameter": 1.16, "slope_cm-1_per_GPa": 2.7, "kinetic_energy_and_motion": "Zr 55%, O 35%; stretches Zr–O"}, {"frequency_cm-1": 500, "symmetry": "A1g", "allowed_in": "Raman", "gruneisen_parameter": 1.08, "slope_cm-1_per_GPa": 3.1, "kinetic_energy_and_motion": "O 100%"}, {"frequency_cm-1": 522, "symmetry": "T2g", "allowed_in": "Raman", "gruneisen_parameter": 1.22, "slope_cm-1_per_GPa": 3.6, "kinetic_energy_and_motion": "O 100%"}, {"frequency_cm-1": 527, "symmetry": "T1u", "allowed_in": "infrared", "gruneisen_parameter": 1.22, "slope_cm-1_per_GPa": 3.6, "kinetic_energy_and_motion": "O 90%; stretches Zr–O"}, {"frequency_cm-1": 587, "symmetry": "T1g", "allowed_in": "neither Raman nor infrared", "gruneisen_parameter": 1.41, "slope_cm-1_per_GPa": 4.7, "kinetic_energy_and_motion": "O 100%; stretches Zr–O"}, {"frequency_cm-1": 602, "symmetry": "T2u", "allowed_in": "neither Raman nor infrared", "gruneisen_parameter": 1.46, "slope_cm-1_per_GPa": 5.0, "kinetic_energy_and_motion": "O 98%; stretches Zr–O"}, {"frequency_cm-1": 778, "symmetry": "T2g", "allowed_in": "Raman", "gruneisen_parameter": 1.0, "slope_cm-1_per_GPa": 4.4, "kinetic_energy_and_motion": "O 100%; stretches Zr–O"}], "bulk_modulus_GPa": 177}, "structure": {"origin_choice": 2, "cell": {"a": 10.493}, "sites": [["Y", "16c", 0, 0, 0], ["Zr", "16d", 0.5, 0.5, 0.5], ["O", "8a", 0.125, 0.125, 0.125], ["O", "48f", 0.4099, 0.125, 0.125]], "relaxed_in": "r²SCAN", "starting_structure": "a calculated one from the Materials Project"}, "ground_state": {"method": "r²SCAN", "program": "dft", "energy_above_hull_meV_per_atom": 55, "magnetic_order": "none"}, "notes_on_the_results": {"notes": ["A separate calculation of its harmonic spectrum, by frozen waves, found no imaginary mode at its own wavevectors.", "The remaining notes are on the crystal's structure and ground state.", "Learned potentials relaxed some other structures of this formula and put them higher, and DFT didn't calculate them, so one may still be lower."]}, "run_times": {"this_property": ["r²SCAN relaxation in a fixed cell, 3 runs (22 atoms, 5×5×5 k-mesh): from 5 s to 9 s (both of those: 3 steps) on 16 vCPUs (AMD EPYC), summing to 21 s.", "r²SCAN DFPT Γ-point phonons with their ground state, 3 runs (22 atoms, 3×3×3 k-mesh): 19 to 26 s each on 16 vCPUs (Intel Xeon), summing to 65 s.", "Together these used 23 vCPU-minutes."]}}